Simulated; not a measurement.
{"formula": "CoPtCl6", "space_group": "C2/c", "property": "electric field gradients and quadrupole couplings", "method": {"name": "r²SCAN+U+rVV10 (U = 2.3 eV on Co)", "program": "dft", "known_error": "In our tests on 74 crystals, none a known magnet or with a U, 83 quadrupole couplings lay typically 10% from the measured ones, but small ones can be far off, and in four salts with nearly degenerate d orbitals Fe's Mössbauer splittings were mostly 1.6 to 3 times too large."}, "notes": ["The gradients are for atoms at rest. Vzz is the tensor's principal value of largest size. A coupling is the size of eQVzz/h, for the isotope's tabulated quadrupole moment Q (Stone, IAEA, INDC(NDS)-0833, 2021). A site's number counts its element's sites in the structure's order.", "Spin–orbit coupling is left out, which can move the gradients at and beside Pt. In our tests it moved some heavy elements' by next to nothing, and Bi's in Bi₂Se₃ by over half.", "The gradients are those of the magnetic state, whose order, uneven filling of the orbitals or slight distortion can give a site a gradient or an asymmetry that the structure's symmetry forbids. Where it makes a site's atoms differ, the largest is given. An NQR line leaves out the hyperfine field of that order, which would split it.", "The remaining notes are on the crystal's structure and ground state.", "The crystal's structure is within 0.1 Å of space group P-31c.", "In our tests on five chlorides and bromides, the gap in r²SCAN with a U was up to 1.5 eV too narrow.", "r²SCAN+U+rVV10 can choose the wrong magnetic order, or give one to a crystal that really has none.", "With a U, an order of the d orbitals can distort a crystal far more than it really does."], "caution": "The crystal's structure or ground state is in some doubt; see the notes after the results.", "values": {"sites": {"Co": {"Vzz_1e21_V_per_m2": 8.69, "asymmetry": 0.23, "isotope": "59Co", "quadrupole_coupling_size_MHz": 88.2, "highest_NQR_line_MHz": 18.8}, "Pt": {"Vzz_1e21_V_per_m2": null}, "Cl1": {"Vzz_1e21_V_per_m2": 24.9, "asymmetry": 0.53, "Vzz_axis": "towards a neighbouring Pt", "isotope": "35Cl", "quadrupole_coupling_size_MHz": 49.2, "highest_NQR_line_MHz": 25.7}, "Cl2": {"Vzz_1e21_V_per_m2": 24.8, "asymmetry": 0.52, "Vzz_axis": "towards a neighbouring Pt", "isotope": "35Cl", "quadrupole_coupling_size_MHz": 48.9, "highest_NQR_line_MHz": 25.5}, "Cl3": {"Vzz_1e21_V_per_m2": 24.9, "asymmetry": 0.51, "Vzz_axis": "towards a neighbouring Pt", "isotope": "35Cl", "quadrupole_coupling_size_MHz": 49.3, "highest_NQR_line_MHz": 25.7}}}, "structure": {"cell": {"a": 6.042, "b": 10.537, "c": 11.353, "beta": 90.42}, "sites": [["Co", "4e", 0, 0.0004, 0.25], ["Pt", "4e", 0, 0.3333, 0.25], ["Cl", "8f", 0.1473, 0.1738, 0.3691], ["Cl", "8f", 0.1654, 0.4881, 0.3686], ["Cl", "8f", 0.1856, 0.1617, 0.8679]], "relaxed_in": "r²SCAN+U+rVV10 (U = 2.3 eV on Co)", "starting_structure": "a guess, made by putting other elements into another crystal's structure, and relaxing or resizing it with learned potentials"}, "ground_state": {"method": "r²SCAN+U+rVV10", "program": "dft", "energy_above_hull_meV_per_atom": 0, "magnetic_order": "antiferromagnetic"}, "notes_on_the_results": {"notes": ["In 10²¹ V/m², Vzz comes out as +0.74 (asymmetry 0.22) at Pt. That isn't given as a value, since it's what is left of large parts that cancel, on which our codes have disagreed.", "By Löwdin's projections, Cl1's p orbital along the axis of Vzz holds 1.52 electrons, and the two across it 1.92 each on average; Cl2's p orbital along the axis of Vzz holds 1.52 electrons, and the two across it 1.92 each on average; Cl3's p orbital along the axis of Vzz holds 1.52 electrons, and the two across it 1.92 each on average. These counts move charge from anions to cations, so they compare only between sites with like neighbours, and to about 0.03 electron. In our tests such counts followed large changes of a gradient, but not always those of about 10%.", "The remaining notes are on the crystal's structure and ground state.", "The crystal's relaxation began in space group P-31c with 16 atoms in the primitive cell, and didn't keep that symmetry.", "The electrons with a U may settle in several states, and this is the lowest that a search found in this cell."]}, "run_times": {"this_property": ["r²SCAN+U+rVV10 single point with electric field gradients (16 atoms, 108 k-points, spin-polarised): 88 s on 16 vCPUs (Intel Xeon).", "r²SCAN+U+rVV10 single point (16 atoms, 108 k-points, spin-polarised): 31 s on 16 vCPUs (AMD EPYC).", "Together these used 32 vCPU-minutes."]}}